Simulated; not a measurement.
{"formula": "C14H26N2O12Zn", "space_group": "P-1", "property": "orbital make-up of the electronic states", "method": {"name": "r²SCAN+rVV10, with Löwdin's projections of the states", "program": "our DFT code", "known_error": "In our tests on 61 crystals, our DFT code and VASP agreed within 0.05 eV on a centre and 1 point on a share nine times in ten, but another choice of orbitals often changes a share by 10 to 60% of itself, and typically moves a centre by 0.1 eV, or by 0.3 for an early metal's d and 0.7 for a metal's p."}, "notes": ["Our DFT code projects the states on free atoms' orbitals, made orthogonal by Löwdin's method, and our own script averages over energy, so counts and shares are approximate.", "A shell's centre is the mean energy of the middle 80% of its filled states, over all its element's atoms, and its marks are the means around their 10% and 90% points. Its count includes its share of the bonds, so a formally empty shell has one too.", "What a shell has below the lowest energy that is counted, as in the 2s bands of N, O and F, is left out, so its count can be short.", "In our tests against measurement (in arXiv:1505.05245 and arXiv:2007.11150), r²SCAN put the d states of Zn and Cd 1.6 to 3.2 eV too high.", "Energies are from the valence-band top, and states are counted down to −12 eV, or −17 for Zn 3d. A shell may have gaps between its marks, so its centre is a mean and needn't be a level. Weight in a distant band can pull a mark far out, and the centre too.", "The shares of the highest filled and the lowest empty state are means over any states that are degenerate with them. Those within 0.3 eV can differ, since a flatter band nearby can outweigh that state.", "The rest of the states lies in shells that aren't named, such as most elements' outer s, or in no orbital, as between the atoms. Most metals' empty p shells aren't projected on, so their neighbours' counts and shares take in part of that weight.", "The remaining notes are on the crystal's structure and ground state.", "The gap in r²SCAN+rVV10 is typically 20 to 30% too narrow, by our tests."], "structure": {"cell": {"a": 6.74, "b": 7.759, "c": 9.667, "alpha": 79.62, "beta": 86.19, "gamma": 71.97}, "sites": [["N", "2i", 0.0388, 0.8066, 0.188], ["H", "2i", 0.0759, -0.0158, 0.6957], ["H", "2i", 0.1064, 0.1851, 0.4752], ["H", "2i", 0.1223, 0.357, 0.299], ["H", "2i", 0.145, 0.5798, 0.0892], ["H", "2i", 0.2412, 0.0893, 0.1724], ["H", "2i", 0.2418, 0.1961, 0.0182], ["H", "2i", 0.3093, 0.7663, 0.8671], ["H", "2i", 0.3996, 0.8166, 0.997], ["H", "2i", 0.3815, 0.3817, 0.8395], ["H", "2i", 0.4022, 0.9058, 0.4069], ["H", "2i", 0.4176, 0.3694, 0.6092], ["H", "2i", 0.4463, 0.1739, 0.8128], ["H", "2i", 0.5016, 0.0537, 0.3318], ["Zn", "1a", 0, 0, 0], ["C", "2i", 0.0081, 0.5638, 0.4348], ["C", "2i", 0.0293, 0.1317, 0.6916], ["C", "2i", 0.047, 0.2465, 0.5676], ["C", "2i", 0.0787, 0.5009, 0.3082], ["C", "2i", 0.0923, 0.6254, 0.1888], ["C", "2i", 0.3972, 0.6462, 0.6458], ["C", "2i", 0.4527, 0.4946, 0.5625], ["O", "2i", 0.1497, 0.1591, 0.0936], ["O", "2i", 0.2923, 0.8652, 0.9237], ["O", "2i", 0.3512, 0.6036, 0.774], ["O", "2i", 0.4005, 0.8045, 0.5879], ["O", "2i", 0.4038, 0.2521, 0.8855], ["O", "2i", 0.4225, 0.9728, 0.3131]], "relaxed_in": "r²SCAN+rVV10", "starting_structure": "a measured one from the Crystallography Open Database"}, "values": {"filled_shells": {"N 2p": {"electrons_per_atom": 3.7, "centre_eV": -4.15, "lower_mark_eV": -9.5, "upper_mark_eV": -0.6}, "H 1s": {"electrons_per_atom": 0.5, "centre_eV": -6.17, "lower_mark_eV": -8.7, "upper_mark_eV": -3.1}, "Zn 3d": {"electrons_per_atom": 10.0, "centre_eV": -3.6, "lower_mark_eV": -5.0, "upper_mark_eV": -1.5}, "C 2p": {"electrons_per_atom": 2.7, "centre_eV": -4.75, "lower_mark_eV": -9.6, "upper_mark_eV": -0.9}, "O 2p": {"electrons_per_atom": 4.9, "centre_eV": -3.39, "lower_mark_eV": -7.4, "upper_mark_eV": -0.6}}, "shares_within_0.3_eV_of_the_valence_band_top_percent": {"O 2p": 35, "N 2p": 26, "Zn 3d": 19, "C 2p": 8, "H 1s": 3, "the rest": 8}, "shares_within_0.3_eV_of_the_conduction_band_bottom_percent": {"C 2p": 69, "N 2p": 22, "O 2p": 5, "the rest": 3}, "shares_of_the_highest_filled_state_percent": {"O 2p": 31, "N 2p": 29, "Zn 3d": 21, "C 2p": 8, "H 1s": 3, "the rest": 8}, "shares_of_the_lowest_empty_state_percent": {"C 2p": 69, "N 2p": 21, "O 2p": 6, "H 1s": 1, "the rest": 3}}, "ground_state": {"method": "r²SCAN+rVV10", "program": "our DFT code", "energy_above_hull_meV_per_atom": 115, "magnetic_order": "none"}, "notes_on_the_results": {"notes": ["The remaining notes are on the crystal's structure and ground state.", "Its volume ends 6% smaller than in the measured structure from which it began. The calculation leaves out thermal and zero-point expansion."]}, "run_times": {"this_property": ["Our DFT code, r²SCAN+rVV10 single point with density of states (55 atoms, 48 k-points, 432-point k-mesh for the density of states): 1.9 min on 16 vCPUs (AMD EPYC)."]}}